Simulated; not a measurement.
{"what": "the N 1s, Ga 2p, In 3d and O 1s XPS lines at a defect", "defect": "a vacancy of O", "passivant": "N", "place": "2.5 Å into the amorphous InGaZnO₄ from interface 2, amorphous InGaZnO₄ over amorphous Al₂O₃", "stack": "amorphous Al₂O₃ on amorphous InGaZnO₄", "series": ["XPS lines: N at the O vacancy of amorphous InGaZnO₄ in a stack of amorphous Al₂O₃ on amorphous InGaZnO₄, by its depth at interface 2, amorphous InGaZnO₄ over amorphous Al₂O₃"], "model": "The clean cell has 270 atoms and is 11.0 × 11.0 Å in the plane. It repeats 14 Å of amorphous InGaZnO₄ and 11 Å of amorphous Al₂O₃, with no vacuum. The periodic stack has 14 Å of amorphous InGaZnO₄ and 11 Å of amorphous Al₂O₃, with two abrupt interfaces and no hydrogen. Both glasses were melted and quenched together, with walls to keep their cations from mixing, on the learned potential NEP89, and then annealed on the learned potential PET-MAD, while a restraint kept the layers from polarising along the normal. This one was chosen from 8 that r²SCAN relaxed, by their energies, gaps, built-in fields and odd coordinations. r²SCAN aged it by keeping whichever of 630 local disturbances lowered it, and relaxed its atoms and its period at a fixed area. The disorder of so small a cell leaves a built-in field of about 0.4 V/nm in the amorphous InGaZnO₄, in r²SCAN. It is one model of many possible local structures.", "method": "XPS binding energies by ΔSCF in VASP 6.6.1, with plane waves to 420 eV and PAW potentials, in the screened hybrid HSE06, the meta-GGA r²SCAN and the GGA PBEsol, each self-consistent. A binding energy is the total energy with one core electron taken from one atom, less the ground state's, with the atoms held. The valence electrons relax about the hole. The hole is spherical and has no spin, and the other core electrons are frozen, so there are no multiplets, spin–orbit splittings, satellites or widths. The structures were relaxed beforehand in our DFT code's HSE06. The runs have the one k-point (¼, ¼, ¼). The electron leaves the cell, and the hole's periodic images are removed by this study's own solution of Komsa and Pasquarello's model, with the layers' calculated optical permittivities. That leaves a lone hole at its nearest interface, with the thick layer on each side going on for ever, and with any layer of under 8.5 Å between them as it is. No layer has free carriers. The defect has the lowest form that a search found near its site, from starts that were built by rule or proposed by learned potentials. It's named as it was built, and its bonds show what it became. Only a few of the added and near atoms have a hole. Most near ones were picked for a bond to an added atom or for the largest change of their potential in our DFT code, so they aren't typical. Each charge has the spin that a search for lower electronic states found in our DFT code, and keeps it with the hole. Of the charges that stayed at the defect, those given are up to three that HSE06 has lowest as the Fermi level crosses the upper half of the gap of amorphous InGaZnO₄, with the one at its top, and the neutral one of a bare O vacancy. None under −4 was tried, and those over +4 only for some impurities and added protons. The defect's own images are removed by that model too, with static permittivities, and its cell is lined up with the clean stack at the far atoms. The PAW files are Al_GW, Ga_d, In_d, N, O and Zn. VASP's warning from BRMIX comes once, as a charged cell's run starts from neutral atoms' densities, and is harmless there. Where mixing didn't settle, a run went on by direct minimisation, and any error from FEXCP is that first try's.", "known_errors": "Against measurements, this study's HSE06 values (r²SCAN's at metals) were off on average by 0.32 eV (28.4%) in 55 shifts of atoms at interfaces or defects (with the right sign in 50 of the 51 of 0.3 eV or more), 0.33 eV (12.1%) in 16 shifts between layers (with the right sign in 16 of the 16 of 0.3 eV or more) and 0.42 eV (42% of a typical shift of 1 eV) in 38 lines counted from another element's or from a metal's Fermi level. Our marks are 25% with nine right signs in ten for each of the first two groups, and 0.5 eV for the third. By those, the first misses. Without GeO₂'s values, whose miss led us to change Ge's PAW file, the first group was 0.29 eV (26.6%) off, and the first misses. 49 more measured values have no calculated one. A measured peak's assignment to a bonding is itself often inferred, and some were measured on another shell, as Ga's and Ge's 3d. Of the shifts in the first two groups, Ga's 6 were 0.39 eV (55%) off, too small; In's 2 were 0.20 eV (41%) off, too small; O's 12 were 0.50 eV (32.1%) off. As a test of the frozen core, HSE06's shifts between gas molecules were set against all-electron ΔSCF in PySCF: N 1s was, on average over 5 shifts, 0.07 eV (2%) off; Ga 2p was, on average over 2 shifts, 0.08 eV (5%) too large; In 3d was, in one shift, within 0.01 eV (1%); O 1s was, on average over 15 shifts, 0.02 eV (1%) off. In r²SCAN, a cell of twice the area moved six shifts in three clean stacks by up to 0.04 eV (4% of a shift of 1 eV), and a 4 × 4 mesh of k-points by up to 0.01. A shift between two layers includes this model's interface dipole. Its error can only be judged from the band offsets, which have the functional's own error too. In our DFT code's HSE06 its barrier for holes from amorphous InGaZnO₄ into amorphous Al₂O₃, as a mean over its interfaces, is 1.21 eV (127%) under one laboratory's measurement, and has the opposite sign, so which side's band edge is the higher is probably wrong here. Over this study's defects the size checks average 0.02, 0.03 and 0.07 eV at charges 0, ±1 and ±2 (about 9, 3 and 6% of the initial-state changes), though far-reaching forms have none. At ±3 and ±4, where few have one, the correction for the defect's images averages 0.4 eV (25%). No higher charge has one, so those are the least sure. ", "notes": ["With the defect in charge +5, O93 has moved onto the site of O76; 42 bonds beyond the defect's own atoms have formed or broken, so the changes include a rearrangement of the stack; the far atoms' levels scatter by up to 0.22 eV about the model of its charge (22% of a shift of 1 eV), so the correction and line-up that all its values share are less sure. ", "With the defect in charge +4, O93 has moved onto the site of O76; 42 bonds beyond the defect's own atoms have formed or broken, so the changes include a rearrangement of the stack; the far atoms' levels scatter by up to 0.21 eV about the model of its charge (21% of a shift of 1 eV), so the correction and line-up that all its values share are less sure.", "With the defect in charge −1, 4 bonds beyond the defect's own atoms have formed or broken, so the changes include a rearrangement of the stack.", "An unpaired electron splits the lines of the atoms that it lies on, and the values are of the mean.", "No value is given where it wasn't run, as r²SCAN's hole had drawn electrons into an empty level. That is so in HSE06 for N271 in charge +5, O67 in charge +5 and N271 in charge +4.", "No value is given where the hole pulls an empty level under the filled ones, and draws electrons into it, which sudden photoemission need not do. That is so in r²SCAN and PBEsol for N271 in charge +5, O67 in charge +5, N271 in charge +4 and O67 in charge +4.", "A hole and its periodic images can pull an empty level under the filled ones, and the lowest state then has electrons in that level, which sudden photoemission need not put there. Where that happened or was likely, or the run didn't settle, the value is instead that of the state which direct minimisation reaches from the ground state's orbitals, with no empty bands, of which VASP warns. That is so in r²SCAN and PBEsol for Ga20 in charge +5 and In28 in charge +5."], "conventions": "A shift is positive where the binding energy is higher, and counts from a layer's mean line in the clean stack: Ga 2p, In 3d and O 1s from that of the amorphous InGaZnO₄ and O 1s from that of the amorphous Al₂O₃. A mean line is that of the layer's regular inner atoms, with their mean initial state and the mean screening of up to three of them. A shift's initial-state part is that of the core's Kohn–Sham level in the ground state, and its final-state part is the rest, which comes from how the hole is screened. Where both layers have an element, each atom's shift counts from the layer in which it lies. No shift between the two layers is given, since this model's interface dipole is probably far from a real stack's. Each binding energy is calculated as a difference from the same line in a gas, and put on an absolute scale by the measured N 1s at 405.56 eV in NH₃ (as given in Huang, J. Chem. Theory Comput., 20, 7990, 2024) and O 1s at 539.9 eV in H₂O (as given in Huang, J. Chem. Theory Comput., 20, 7990, 2024). A shift uses no measured value. The valence edge of amorphous InGaZnO₄ is its bulk's, at the layer's middle in the clean stack, in each functional's own bands, and a crystal's includes spin–orbit coupling. Its distance from this cell's last filled level is our DFT code's, with r²SCAN's for PBEsol. A measurement from the Fermi level is higher by that level's height over the edge. An IAO charge is an atom's charge in our DFT code's intrinsic atomic orbitals, in HSE06, without the hole. Atoms keep their numbers in the clean stack. A depth counts from the plane that divides two layers, which an interface's own atoms can lie on either side of. Interface 1 is amorphous InGaZnO₄ under amorphous Al₂O₃. Interface 2 is amorphous InGaZnO₄ over amorphous Al₂O₃. Added atoms follow the last. A change is an atom's binding energy with the defect, less its own in the clean stack. Places in Å count from the defect's centre, with z across the layers. In the model of the images the defect is three Gaussian charges of either sign, at that centre and 4 Å above and below it, which add up to its own and are fitted to the far atoms' levels.", "mean_lines_of_the_clean_stack": [{"line": "In 3d", "layer": "amorphous InGaZnO₄", "inner_atoms": 13, "of_which_a_hole_counts_in_the_mean": 3, "shift_eV": "the zero", "In 3d binding energy from the valence edge of amorphous InGaZnO₄, less that of gaseous InCl₃ from the vacuum, eV": {"HSE06": -11.09, "r²SCAN": -10.32, "PBEsol": -10.08}, "standard_deviation_of_their_initial_state_shifts_in_PBEsol_eV": 0.17, "slope_of_the_layer's_initial_state_shifts_along_z_in_PBEsol_eV_per_nm": -0.08, "part of the line that is screening by the other layers, in the continuum model, eV": 0.02}, {"line": "Ga 2p", "layer": "amorphous InGaZnO₄", "inner_atoms": 11, "of_which_a_hole_counts_in_the_mean": 3, "shift_eV": "the zero", "Ga 2p binding energy from the valence edge of amorphous InGaZnO₄, less that of gaseous GaCl₃ from the vacuum, eV": {"HSE06": -11.14, "r²SCAN": -10.37, "PBEsol": -10.1}, "standard_deviation_of_their_initial_state_shifts_in_PBEsol_eV": 0.19, "slope_of_the_layer's_initial_state_shifts_along_z_in_PBEsol_eV_per_nm": -0.08, "part of the line that is screening by the other layers, in the continuum model, eV": 0.04}, {"line": "O 1s", "layer": "amorphous InGaZnO₄", "inner_atoms": 45, "of_which_a_hole_counts_in_the_mean": 3, "shift_eV": "the zero", "O 1s binding energy from the valence edge of amorphous InGaZnO₄, eV": {"HSE06": 527.74, "r²SCAN": 528.57, "PBEsol": 528.93}, "standard_deviation_of_their_initial_state_shifts_in_PBEsol_eV": 0.34, "slope_of_the_layer's_initial_state_shifts_along_z_in_PBEsol_eV_per_nm": -0.08, "part of the line that is screening by the other layers, in the continuum model, eV": 0.02}, {"line": "O 1s", "layer": "amorphous Al₂O₃", "inner_atoms": 40, "of_which_a_hole_counts_in_the_mean": 3, "shift_eV": "the zero", "standard_deviation_of_their_initial_state_shifts_in_PBEsol_eV": 0.42, "slope_of_the_layer's_initial_state_shifts_along_z_in_PBEsol_eV_per_nm": 0.22, "part of the line that is screening by the other layers, in the continuum model, eV": -0.05}], "the_same_atoms_in_the_clean_stack": [{"atom": "Ga20", "place": "3.9 Å into the amorphous InGaZnO₄ from interface 2", "bonds_angstrom": {"O265": 1.802, "O87": 1.84, "O76": 1.852, "O63": 1.926}, "Ga 2p shift, eV": {"HSE06": 0.13, "r²SCAN": 0.12, "PBEsol": 0.13}, "parts_of_PBEsol's_shift_eV": {"initial_state": 0.15, "final_state": -0.02}}, {"atom": "In28", "place": "1.0 Å into the amorphous InGaZnO₄ from interface 2", "bonds_angstrom": {"O114": 2.046, "O76": 2.145, "O77": 2.152, "O94": 2.194, "O214": 2.208}, "iao_charge": 1.26, "In 3d shift, eV": {"r²SCAN": 0.67, "PBEsol": 0.64}, "parts_of_PBEsol's_shift_eV": {"initial_state": 0.55, "final_state": 0.09}}, {"atom": "O67", "place": "5.0 Å into the amorphous InGaZnO₄ from interface 2", "bonds_angstrom": {"In34": 2.056, "In33": 2.147, "In21": 2.186}, "bond_angles_degrees": [99, 116, 119], "iao_charge": -0.89, "O 1s shift, eV": {"HSE06": -0.2, "r²SCAN": -0.21, "PBEsol": -0.2}, "parts_of_PBEsol's_shift_eV": {"initial_state": -0.08, "final_state": -0.12}}], "with_the_defect": [{"charge": "+5", "net_spin_moment_mu_B": 0, "place": "3.5 Å into the amorphous InGaZnO₄ from interface 2", "new_bonds_angstrom": {"Ga6–O246": 2.14, "Ga20–N271": 2.11, "In21–O72": 2.14, "In24–O110": 2.23, "In24–O231": 2.37, "In33–O195": 2.23, "In34–O135": 2.12, "In39–O117": 2.26, "Zn45–O64": 2.13, "Zn45–O242": 1.98, "Zn45–O243": 2.11, "Zn48–O128": 1.96, "Zn48–O131": 2.01, "Zn53–O74": 2.18, "Zn56–O90": 2.25, "Zn57–O247": 2.22, "Zn58–O195": 2.18, "O67–N271": 1.22, "O73–Al181": 2.04, "O93–N271": 1.23, "Al162–O239": 2.15, "Al170–O222": 1.95, "Al187–O249": 1.83}, "broken_bonds_angstrom": {"Ga9–O93": 4.26, "Ga17–O131": 3.47, "In21–O67": 3.09, "In22–O131": 2.85, "In24–O248": 4.02, "In25–O117": 2.56, "In30–O242": 3.36, "In33–O67": 3.1, "In34–O195": 3.14, "In39–O72": 2.97, "Zn41–O90": 3.59, "Zn45–O100": 2.59, "Zn45–O128": 4.39, "Zn46–O92": 2.99, "Zn48–O93": 3.03, "Zn50–O243": 2.91, "Zn57–O232": 2.43, "Zn58–O238": 2.46, "Zn60–O263": 3.23, "O97–Al187": 2.81, "Al159–O249": 2.34, "Al165–O222": 2.96}, "atoms_with_a_hole": [{"atom": "N271", "which": "added", "place": "3.5 Å into the amorphous InGaZnO₄ from interface 2", "bonds_angstrom": {"O67": 1.22, "O93": 1.234, "Ga20": 2.105}, "bond_angles_degrees": [117, 120, 123], "iao_charge": 0.39}, {"atom": "Ga20", "which": "bonded to the added N", "place": "4.2 Å into the amorphous InGaZnO₄ from interface 2", "bonds_angstrom": {"O265": 1.766, "O87": 1.8, "O63": 1.856, "N271": 2.105}, "iao_charge": 0.98, "Ga 2p shift, eV": {"HSE06": 1.67, "r²SCAN": 1.58, "PBEsol": 1.47}, "parts_of_PBEsol's_shift_eV": {"initial_state": 1.64, "final_state": -0.17}, "change_eV": {"HSE06": 1.54, "r²SCAN": 1.46, "PBEsol": 1.34}, "parts_of_PBEsol's_change_eV": {"initial_state": 1.49, "final_state": -0.15}}, {"atom": "In28", "which": "3.7 Å from the defect's centre", "place": "0.5 Å into the amorphous InGaZnO₄ from interface 2", "bonds_angstrom": {"O114": 2.028, "O94": 2.109, "O77": 2.148, "O214": 2.175}, "iao_charge": 1.28, "In 3d shift, eV": {"HSE06": 2.1, "r²SCAN": 2.03, "PBEsol": 1.89}, "parts_of_PBEsol's_shift_eV": {"initial_state": 1.93, "final_state": -0.04}, "change_eV": {"HSE06": 1.42, "r²SCAN": 1.36, "PBEsol": 1.25}, "parts_of_PBEsol's_change_eV": {"final_state": -0.14}}, {"atom": "O67", "which": "bonded to the added N", "place": "4.1 Å into the amorphous InGaZnO₄ from interface 2", "bonds_angstrom": {"N271": 1.22, "In34": 2.387}, "bond_angles_degrees": [117], "iao_charge": -0.28}], "near_atoms_angstrom": {"N271": [0.0, 0.0, 0.0], "O67": [-1.01, 0.02], "O93": [-0.09, -0.44, -1.15], "Ga20": [1.8, 0.75, 0.8], "O87": [2.87, -0.58, 0.24], "O77": [-0.34, 2.86, -0.88], "O265": [1.51, 0.78, 2.54], "In26": [1.78, -1.18, -2.27], "In34": [-3.1, -0.13, -0.47], "O247": [-0.39, -2.99, 1.23], "O63": [2.26, 2.41, 0.11], "Zn48": [-1.2, -3.19, -0.5], "O203": [-0.56, 2.67, 2.23], "O231": [-3.18, 1.55, 0.8], "In28": [0.06, 2.26, -2.91], "In21": [-0.36, 1.01, 3.53], "In22": [-1.81, 3.17, 0.63]}, "PBEsol's initial-state changes of the near atoms' lines, with no hole, eV": {"O67 1s": 4.33, "O93 1s": 4.7, "Ga20 2p": 1.49, "In26 3d": 1.64, "In34 3d": 1.77, "O231 1s": 1.91, "In22 3d": 1.49}}, {"charge": "+4", "net_spin_moment_mu_B": 1, "hirshfeld_spins_in_dft's_HSE06": {"O67": 0.26, "O93": 0.12, "N271": 0.52}, "place": "3.4 Å into the amorphous InGaZnO₄ from interface 2", "new_bonds_angstrom": {"Ga1–O265": 2.29, "Ga6–O246": 2.18, "Ga20–N271": 1.96, "In21–O72": 2.15, "In24–O110": 2.25, "In24–O231": 2.31, "In28–O93": 2.32, "In33–O195": 2.22, "In34–O135": 2.13, "In39–O117": 2.31, "Zn45–O64": 2.13, "Zn45–O242": 1.99, "Zn45–O243": 2.13, "Zn48–O128": 1.97, "Zn48–O131": 2.01, "Zn56–O90": 2.28, "Zn57–O247": 2.19, "Zn58–O195": 2.2, "O67–N271": 1.29, "O73–Al181": 2.07, "O93–N271": 1.34, "Al162–O239": 2.15, "Al170–O222": 1.99, "Al187–O249": 1.85}, "broken_bonds_angstrom": {"Ga9–O93": 4.46, "Ga17–O131": 3.44, "In21–O67": 3.21, "In22–O131": 2.9, "In24–O248": 4.02, "In30–O242": 3.29, "In33–O67": 2.99, "In34–O195": 3.2, "In39–O72": 2.98, "Zn41–O90": 3.58, "Zn45–O100": 2.58, "Zn45–O128": 4.4, "Zn46–O92": 2.87, "Zn48–O93": 3.39, "Zn50–O243": 2.89, "Zn57–O232": 2.41, "Zn58–O238": 2.49, "Zn60–O263": 3.14, "O97–Al187": 2.76, "Al159–O249": 2.32, "Al165–O222": 2.9}, "atoms_with_a_hole": [{"atom": "N271", "which": "added", "place": "3.4 Å into the amorphous InGaZnO₄ from interface 2", "bonds_angstrom": {"O67": 1.287, "O93": 1.338, "Ga20": 1.956}, "bond_angles_degrees": [115, 118, 126], "iao_charge": 0.15}, {"atom": "Ga20", "which": "bonded to the added N", "place": "4.2 Å into the amorphous InGaZnO₄ from interface 2", "bonds_angstrom": {"O265": 1.784, "O87": 1.813, "O63": 1.889, "N271": 1.956}, "iao_charge": 0.98, "Ga 2p shift, eV": {"HSE06": 1.14, "r²SCAN": 1.1, "PBEsol": 1.03}, "parts_of_PBEsol's_shift_eV": {"initial_state": 1.19, "final_state": -0.16}, "change_eV": {"HSE06": 1.01, "r²SCAN": 0.98, "PBEsol": 0.89}, "parts_of_PBEsol's_change_eV": {"final_state": -0.15}}, {"atom": "In28", "which": "3.2 Å from the defect's centre", "place": "0.9 Å into the amorphous InGaZnO₄ from interface 2", "bonds_angstrom": {"O114": 2.04, "O77": 2.112, "O214": 2.139, "O94": 2.141, "O93": 2.323}, "iao_charge": 1.27, "In 3d shift, eV": {"HSE06": 1.63, "r²SCAN": 1.55, "PBEsol": 1.41}, "parts_of_PBEsol's_shift_eV": {"initial_state": 1.48, "final_state": -0.07}, "change_eV": {"HSE06": 0.95, "r²SCAN": 0.88, "PBEsol": 0.76}, "parts_of_PBEsol's_change_eV": {"final_state": -0.18}}, {"atom": "O67", "which": "bonded to the added N", "place": "4.1 Å into the amorphous InGaZnO₄ from interface 2", "bonds_angstrom": {"N271": 1.287, "In34": 2.21}, "bond_angles_degrees": [122], "iao_charge": -0.4, "O 1s shift, eV": {"HSE06": 3.44}, "change_eV": {"HSE06": 3.64}}], "near_atoms_angstrom": {"N271": [0.0, 0.0, 0.0], "O67": [-1.13, -0.12, 0.61], "O93": [-0.06, -0.12, -1.33], "Ga20": [1.66, 0.67, 0.79], "O87": [2.86, -0.59, 0.29], "O77": [-0.44, 2.89, -0.81], "O265": [1.48, 0.78, 2.56], "In26": [1.62, -1.25, -2.28], "In34": [-3.05, -0.12, -0.48], "In28": [0.0, 1.84, -2.58], "O63": [2.17, 2.36, 0.12], "O247": [-0.41, -3.06, 1.25], "Zn48": [-3.19, -0.49], "O203": [-0.64, 2.67, 2.31], "In21": [-0.41, 0.98, 3.53], "O231": [-3.27, 1.56, 0.85], "In22": [-1.89, 3.13, 0.69]}, "PBEsol's initial-state changes of the near atoms' lines, with no hole, eV": {"O67 1s": 2.93, "O93 1s": 3.42, "O87 1s": 0.85, "O77 1s": 0.95, "O265 1s": 0.93, "In26 3d": 1.26, "In34 3d": 1.43, "O63 1s": 0.76, "O247 1s": 0.46, "O203 1s": 0.86, "In21 3d": 0.77, "O231 1s": 1.55, "In22 3d": 1.21}}, {"charge": "−1", "net_spin_moment_mu_B": 0, "place": "2.5 Å into the amorphous InGaZnO₄ from interface 2", "new_bonds_angstrom": {"Ga20–N271": 1.89, "In26–N271": 2.24, "In28–N271": 2.14, "Zn48–N271": 1.95, "O93–Al170": 1.9, "Al170–O222": 2.26}, "broken_bonds_angstrom": {"Zn48–O93": 3.54, "Al165–O222": 2.59}, "atoms_with_a_hole": [{"atom": "N271", "which": "added", "place": "2.5 Å into the amorphous InGaZnO₄ from interface 2", "bonds_angstrom": {"Ga20": 1.888, "Zn48": 1.947, "In28": 2.139, "In26": 2.24}, "iao_charge": -1.11, "N 1s binding energy from the valence edge of amorphous InGaZnO₄, eV": {"HSE06": 394.07, "r²SCAN": 394.8, "PBEsol": 395.34}}, {"atom": "Ga20", "which": "bonded to the added N", "place": "3.9 Å into the amorphous InGaZnO₄ from interface 2", "bonds_angstrom": {"O265": 1.831, "O87": 1.851, "N271": 1.888, "O63": 1.977}, "Ga 2p shift, eV": {"HSE06": -0.54, "r²SCAN": -0.51, "PBEsol": -0.43}, "parts_of_PBEsol's_shift_eV": {"initial_state": -0.23, "final_state": -0.2}, "change_eV": {"HSE06": -0.67, "r²SCAN": -0.63, "PBEsol": -0.56}, "parts_of_PBEsol's_change_eV": {"initial_state": -0.38, "final_state": -0.18}}, {"atom": "In28", "which": "bonded to the added N", "place": "1.1 Å into the amorphous InGaZnO₄ from interface 2", "bonds_angstrom": {"O114": 2.066, "N271": 2.139, "O214": 2.188, "O77": 2.207, "O94": 2.285}, "iao_charge": 1.18, "In 3d shift, eV": {"HSE06": -0.06, "r²SCAN": -0.04, "PBEsol": 0.0}, "parts_of_PBEsol's_shift_eV": {"initial_state": -0.01, "final_state": 0.01}, "change_eV": {"HSE06": -0.75, "r²SCAN": -0.71, "PBEsol": -0.64}, "parts_of_PBEsol's_change_eV": {"initial_state": -0.55, "final_state": -0.09}}, {"atom": "O67", "which": "3.3 Å from the defect's centre", "place": "5.1 Å into the amorphous InGaZnO₄ from interface 2", "bonds_angstrom": {"In34": 2.057, "Zn48": 2.131, "In33": 2.17, "In21": 2.187}, "iao_charge": -0.93, "O 1s shift, eV": {"HSE06": -0.15, "r²SCAN": -0.18, "PBEsol": -0.15}, "parts_of_PBEsol's_shift_eV": {"initial_state": -0.11, "final_state": -0.04}, "change_eV": {"HSE06": 0.04, "r²SCAN": 0.04, "PBEsol": 0.04}, "parts_of_PBEsol's_change_eV": {"initial_state": -0.03, "final_state": 0.07}}], "near_atoms_angstrom": {"N271": [0.0, 0.0, 0.0], "Ga20": [1.08, 0.58, 1.44], "Zn48": [-1.21, -1.3, 0.8], "In28": [-0.23, 1.66, -1.33], "In26": [1.41, -1.18, -1.28], "O87": [2.48, -0.61, 1.32], "O214": [0.69, 0.38, -2.86], "O63": [1.72, 2.41, 1.02], "O80": [2.83, 0.43, -1.32], "O67": [-1.83, -0.46, 2.66], "O93": [0.08, -2.49, -2.28], "O77": [-0.89, 3.27, 0.03], "O247": [-0.37, -2.78, 1.9], "O265": [0.95, 0.74, 3.26], "O198": [2.25, -2.87, -0.22], "O114": [-2.04, 2.09, -2.23], "O121": [-3.2, -1.8, 0.41]}, "PBEsol's initial-state changes of the near atoms' lines, with no hole, eV": {"Ga20 2p": -0.38, "Zn48 2p": 0.15, "In28 3d": -0.55, "In26 3d": -0.81, "O87 1s": -0.43, "O214 1s": -0.72, "O63 1s": -0.31, "O80 1s": -0.37, "O67 1s": -0.03, "O77 1s": -0.25, "O247 1s": -0.18, "O265 1s": -0.27, "O198 1s": -0.58, "O114 1s": -0.37, "O121 1s": -0.16}}], "agreement_of_the_functionals_on_the_changes": {"margin": 0.1, "all methods": {"on_each_atom's_sign": {"agree": 6, "disagree": 0, "too_close_to_tell": 1}, "on_each_pair's_order": {"agree": 18, "disagree": 0, "too_close_to_tell": 3}}, "r²SCAN against HSE06": {"on_each_atom's_sign": {"agree": 6, "disagree": 0, "too_close_to_tell": 1}, "on_each_pair's_order": {"agree": 18, "disagree": 0, "too_close_to_tell": 3}, "mean_difference": -0.0229, "mean_absolute_difference_as_percent_of_the_mean_size": 5.0, "mean_absolute_difference_in_changes_between_atoms_as_percent_of_their_mean_size": 5.3}, "PBEsol against HSE06": {"on_each_atom's_sign": {"agree": 6, "disagree": 0, "too_close_to_tell": 1}, "on_each_pair's_order": {"agree": 18, "disagree": 0, "too_close_to_tell": 3}, "mean_difference": -0.0657, "mean_absolute_difference_as_percent_of_the_mean_size": 14.1, "mean_absolute_difference_in_changes_between_atoms_as_percent_of_their_mean_size": 14.1}}, "median minutes for one hole on 32 CPUs, with each functional starting from the last one's orbitals": {"PBEsol": 6.4, "r²SCAN": 5.7, "HSE06": 59.1}, "run_times": ["single points of the ground state in VASP, in PBEsol, then r²SCAN, then HSE06, 4 runs (270 atoms): 5,795 to 8,921 s each on 32 vCPUs (AMD EPYC).", "single points with a core hole in VASP, in PBEsol, then r²SCAN, then HSE06, 24 runs (270 atoms): 3,624 to 15,270 s each on 32 vCPUs (AMD EPYC, Intel Xeon).", "single points with a core hole in VASP, in PBEsol, then r²SCAN, 4 runs (270 atoms): 2,928 to 6,310 s each on 32 vCPUs (AMD EPYC).", "single points with a core hole and no empty bands in VASP, from PBEsol's ground state, in PBEsol, then r²SCAN, 2 runs (270 atoms): 705 to 720 s each on 32 vCPUs (AMD EPYC, Intel Xeon)."]}